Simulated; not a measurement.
{"formula": "Cu2GeO4", "space_group": "I4_1/amd", "property": "dielectric response", "method": {"name": "PBEsol+U (U = 7 eV on Cu) perturbation theory, at 0 K, in its magnetic order and averaged over that order's domains", "program": "dft", "known_error": "In our tests of PBEsol on magnetic insulators, nearly all with a U, the electronic permittivity was typically 17% above the measured one (17 crystals, whose mean errors ran from 5 to 40%), and the static one typically 15% off, mostly too high, and at worst by about 43% (19, many measured at room temperature)."}, "notes": ["The indices and the reflectance, at normal incidence, hold well below the gap and above the vibrations, and the polarisability is by Clausius and Mossotti's relation. A single permittivity is a mean over directions, and the single index and the reflectance follow from the mean electronic permittivity. The principal indices are listed lowest first, and the birefringence is their spread.", "Tensors have x along a and y in the plane of a and b, and a Born tensor is that of the atom at its site's listed position, with a row for each direction of the field.", "The listed frequencies are harmonic, at Γ and transverse, with each degenerate set given once. Stability away from Γ wasn't calculated.", "The remaining notes are on the crystal's structure and ground state.", "r²SCAN can choose the wrong magnetic order, or give one to a crystal that really has none."], "caution": "The crystal's structure or ground state is in some doubt; see the notes after the results.", "values": {"static_permittivity": 11.1, "electronic_permittivity": 5.5, "ionic_permittivity": 5.6, "refractive_index": 2.34, "principal_refractive_indices": [2.059, 2.474, 2.474], "birefringence": 0.415, "reflectance_below_the_gap": 0.162, "electronic_polarisability_Å3_per_formula_unit": 10.6, "static_permittivity_tensor": [[10.3, 0, 0], [0, 10.3, 0], [0, 0, 12.7]], "electronic_permittivity_tensor": [[6.12, 0, 0], [0, 6.12, 0], [0, 0, 4.24]], "born_charges_e": [{"site": "Cu", "mean": 2.02, "tensor": [[2.19, 0, 0], [0, 2.23, 0.15], [0, 0.37, 1.65]]}, {"site": "Ge", "mean": 3.84, "tensor": [[4.04, 0, 0], [0, 4.04, 0], [0, 0, 3.43]]}, {"site": "O", "mean": -1.97, "tensor": [[-1.7, 0, 0], [0, -2.53, -0.71], [0, -0.62, -1.68]]}], "infrared_active_frequencies_cm-1": [107, 133, 147, 226, 248, 358, 385, 487, 659, 684], "permittivity_that_each_adds": [0.1, 0.21, 1.22, 1.11, 0.27, 0.19, 0.23, 1.07, 0.95, 0.25], "other_optical_frequencies_cm-1": [145, 153, 185, 205, 211, 232, 240, 291, 333, 368, 394, 398, 478, 520, 533, 633, 715, 743, 757], "highest_polar_longitudinal_frequency_cm-1": 753}, "structure": {"origin_choice": 2, "cell": {"a": 5.556, "c": 9.809}, "sites": [["Cu", "8c", 0, 0, 0], ["Ge", "4b", 0, 0.25, 0.375], ["O", "16h", 0, 0.0094, 0.73]], "relaxed_in": "r²SCAN", "starting_structure": "a calculated one from the Materials Project"}, "ground_state": {"method": "r²SCAN", "program": "dft", "energy_above_hull_meV_per_atom": 42, "magnetic_order": "antiferromagnetic"}, "notes_on_the_results": {"notes": ["Perturbation theory here doesn't take r²SCAN with spin, so the crystal was relaxed again in PBEsol+U, with a U of 7 eV on Cu. These results are for that crystal, and the structure that is given is the one from which it began. The new cell is 2.3% smaller, and its gap on the k-mesh is 2.02 eV.", "Of the 5.60 that the ions add to the mean permittivity, 1.22 comes from the vibration at 147 cm⁻¹ (kinetic energy 55% Cu, 27% Ge and 18% O), 1.11 from that at 226 cm⁻¹ (47% O and 45% Cu) and 1.07 from that at 487 cm⁻¹ (73% O and 23% Cu). The lowest vibration that adds 0.1 or more is at 107 cm⁻¹ (97% Cu), and adds 0.10. The polar vibrations' mean frequency, weighted by what each adds and taken over inverse squares, is 222 cm⁻¹.", "The lowest optical vibration's kinetic energy is 97% Cu, and the highest one's 100% O.", "The structure's symmetry forbids piezoelectricity.", "The remaining notes are on the crystal's structure and ground state.", "Without a U, the gap in r²SCAN of a compound with moments on an open d shell can be several times too narrow."]}, "run_times": {"this_property": ["PBEsol+U single point, 2 runs (28 atoms, 32 k-points, spin-polarised): 14 to 17 s each on 4 vCPUs (AMD EPYC).", "PBEsol+U single point (28 atoms, 128 k-points, spin-polarised): 68 s on 16 vCPUs (AMD EPYC).", "PBEsol+U search for the lowest filling of the orbitals (28 atoms, 8 k-points, spin-polarised, light settings): 16 s on 4 vCPUs (AMD EPYC).", "PBEsol+U relaxation (28 atoms, 32 k-points, spin-polarised, 10 steps): 79 s on 16 vCPUs (AMD EPYC).", "PBEsol+U single point with band energies, 3 runs (28 atoms, 128 k-points, spin-polarised): from 1.9 min (bands at 47 k-points) to 2.4 min (bands at 54 k-points) on 16 vCPUs, summing to 6.3 min.", "PBEsol+U DFPT Γ-point phonons, permittivity and Born charges with their ground state (28 atoms, 60 k-points, 160-point k-mesh for the field's response in a reduced basis, spin-polarised): 97 min on 16 vCPUs (AMD EPYC).", "Together these used 28 vCPU-hours."]}}